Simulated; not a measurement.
{"formula": "La8GaSn2", "space_group": "C2/m", "property": "Mössbauer parameters", "of": {"nucleus": "119Sn"}, "method": {"name": "r²SCAN", "program": "dft", "known_error": "In our tests its isomer shifts missed 27 measured ones by 0.12 mm/s on average, and its splittings were typically a quarter off, and too large for tin(II)."}, "notes": ["The parameters are for atoms at rest. Velocities are for the γ ray of 23.87 keV. The splitting has the sign of eQVzz, for the excited level's tabulated quadrupole moment Q of −132 mb (Stone, IAEA, INDC(NDS)-0833, 2021).", "The hyperfine field rests on the calculated magnetic order, leaves out its orbital and dipolar parts, and isn't given as a value. At Sb in Pd₂MnSb it was 15% too large (Phys. Rev. C 13, OSTI 7362589).", "The isomer shift is against CaSnO₃ or SnO₂, from the density at the nucleus by a straight line that is fitted to the measured shifts of 27 sites. How well it ranks similar crystals hasn't been tested.", "Spin–orbit coupling is left out, which can move the gradients at and beside Sn. In our tests it moved some heavy elements' by next to nothing, and Bi's in Bi₂Se₃ by over half.", "The gradients are those of the magnetic state, whose order, uneven filling of the orbitals or slight distortion can give a site a gradient or an asymmetry that the structure's symmetry forbids.", "Where the asymmetry is near 1, the signs and Vzz's axis say little."], "caution": "The crystal's structure or ground state is in some doubt; see the notes after the results.", "values": {"sites": {"Sn": {"isomer_shift_mm_per_s": 1.83, "quadrupole_splitting_mm_per_s": 0.43, "Vzz_1e21_V_per_m2": -4.65, "asymmetry": 0.84, "Vzz_axis": "along b", "contact_hyperfine_field_T": null}}}, "structure": {"cell": {"a": 19.852, "b": 5.386, "c": 7.079, "beta": 108.22}, "sites": [["La", "4i", 0.0873, 0, 0.4626], ["La", "4i", 0.1548, 0, 0.9902], ["La", "4i", 0.2833, 0, 0.6953], ["La", "4i", 0.4968, 0, 0.2295], ["Ga", "2a", 0, 0, 0], ["Sn", "4i", 0.3291, 0, 0.2704]], "relaxed_in": "r²SCAN", "starting_structure": "a calculated one from the Alexandria database"}, "ground_state": {"method": "r²SCAN", "program": "dft", "energy_above_hull_meV_per_atom": 60, "magnetic_order": "ferromagnetic", "kind_of_order_is_decided_in_this_method": false}, "notes_on_the_results": {"notes": ["At Sn the calculation gives a contact hyperfine field of −3.6 T, counted as positive along the crystal's net spin moment.", "By Löwdin's projections, Sn's valence shell holds 1.35 s and 3.03 p electrons, of which the p orbital along the axis of Vzz holds 1.01 electrons, and the two across it 1.01 each on average. These counts move charge from anions to cations, so they compare only between sites with like neighbours, and to about 0.03 electron. In our tests an imbalance of under 0.2 electron followed the gradient poorly. In a few test crystals an s electron was worth about +3.6 mm/s of shift, and a p electron −0.4.", "The remaining notes are on the crystal's structure and ground state.", "The magnetic order is undecided, since the lowest states are too close to rank with confidence. DFT often gives a metal weak moments that the real one lacks, so this one's may not be real."]}, "run_times": {"this_property": ["r²SCAN single point with electric field gradients, 2 runs (11 atoms, spin-polarised): 86 s (243 k-points) and 3.0 min (576 k-points) on 16 vCPUs (AMD EPYC).", "r²SCAN single point (11 atoms, 280 k-points, spin-polarised): 99 s on 16 vCPUs (AMD EPYC).", "Together these used 97 vCPU-minutes."]}}